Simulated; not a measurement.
{"formula": "AgIn3P2Te2", "space_group": "P-4m2", "property": "point defect", "of": {"defect": "N on Te's site"}, "method": {"name": "HSE06 supercell at one k-point, with the atoms held where r²SCAN+rVV10 left them after a search in PBEsol, and corrected for its size", "program": "VASP 6.6.1, with our DFT code for the band gap and the permittivities, our DFT code for the step to the valence-band top, and pydefect 0.10.1 for the correction", "known_error": "Only two deep acceptors' levels were checked, which were 0.06 and 0.13 eV deeper than measured; it binds localised holes less deeply than our study in r²SCAN, by up to 2 eV in the widest gaps. Any check of this hybrid's levels against measurement, here or in the notes, used r²SCAN's step from the supercell's highest filled level to the valence-band top. None was repeated with the hybrid's own step, which is used here. That step is calculated in our DFT code, and is taken to be the same in VASP."}, "notes": ["Charges from +1 to −1 were calculated, in a supercell of 48 atoms whose images lie 9.6 Å apart. There, at one mean-value k-point, away from Γ, VASP relaxed nine defect structures with PBEsol, and then, with r²SCAN+rVV10, the best at each charge that the defect held. A relaxation stops, often at its first step in the second functional, once it is predicted to gain under 4 meV more in the first or 8 meV in the second, and that gain is counted. One that runs out of steps may have up to 50 meV left. The size correction (after Kumagai and Oba) uses a static permittivity of 11.1 to 11.6 by axis, from our DFT code's perturbation theory with r²SCAN. That functional gives this crystal a direct gap of only 0.35 eV, so the permittivity is a rough one, from a coarse k-mesh that avoids the points of high symmetry.", "Only the nearest neighbours are listed, so longer bonds may be left out.", "The remaining notes are on the crystal's structure and ground state.", "The ground state's two gaps alone don't show whether spin–orbit coupling has inverted the bands.", "r²SCAN+rVV10 puts Cu's and Ag's filled d levels too high, so such a compound's gap is typically 0.6 to 1.1 eV too narrow, and can close.", "With spin–orbit coupling a gap in r²SCAN+rVV10 is usually too narrow, unless the bands are inverted, so it needn't be nearer the real one than the gap without."], "caution": "Some of these results are doubtful; see the notes after them.", "values": {"host_band_gap_eV": 0.72, "stable_charges": [0, -1], "further_charges_may_be_stable": true, "transition_levels": [{"charges": "0/-1", "above_valence_band_eV": null, "below_conduction_band_eV": null}]}, "structure": {"cell": {"a": 4.301, "c": 12.629}, "sites": [["Ag", "1a", 0, 0, 0], ["In", "1d", 0, 0, 0.5], ["In", "2f", 0.5, 0.5, 0.2755], ["P", "2g", 0, 0.5, 0.3877], ["Te", "2g", 0, 0.5, 0.8642]], "relaxed_in": "r²SCAN+rVV10", "starting_structure": "a calculated one, made by putting other elements into a structure from the Materials Project or the Crystallography Open Database and relaxing it with the learned potential PET-OMat"}, "ground_state": {"method": "r²SCAN+rVV10", "program": "our DFT code", "energy_above_hull_meV_per_atom": 25, "magnetic_order": "none"}, "notes_on_the_results": {"notes": ["VASP then ran HSE06 on three of the defect's structures and on the perfect cell, with the atoms held. Those are the states that were stable in r²SCAN or might become so, and the hybrid hasn't tested any other charge. The valence-band top is the perfect cell's highest level, moved by HSE06's own step from its k-point to the true top, and the gap of 0.7 eV is HSE06's by our DFT code. These values leave out spin–orbit coupling, which narrows the ground state's gap by 0.12 eV. The step from the perfect cell's highest filled level to the valence-band top is 0.13 eV, by two HSE06 runs in our DFT code on r²SCAN+rVV10's structures: the perfect supercell at its one k-point, and the crystal's own cell on a k-mesh. Having only one k-point shifts that level, usually downwards through the exact exchange, and counting the step from it cancels that error.", "As the Fermi level rises through the gap, the defect's charge goes from 0 to −1. (0/−1) isn't settled: at a charge of 0, the study in r²SCAN, with self-interaction taken out, traps its hole, and the hybrid binds it less than that study does, and by under 0.6 eV if at all, on a structure from that study. It isn't known whether the defect can turn positive.", "Counting from the valence-band top, the study from r²SCAN+rVV10's energies, in the same gap, has (0/−1) at 0.35 eV. That study's energy at a charge of 0 isn't plain r²SCAN's, whose self-interaction tends to spread a carrier. The trapped hole's energy is taken from its orbital, as calculated in the same structure without that carrier.", "At a charge of −1, it has 2 In at 2.11 Å and 2 Ag at 2.23 Å, where Te had 2 Ag at 2.75 Å and 2 In at 2.78 Å, and lies 0.4 Å off the site, and 2 Ag atoms have moved 0.8 Å towards the defect's site.", "With self-interaction taken out, the study in r²SCAN traps a hole 0.35 eV from the valence-band top, at a charge of 0. Methods can differ by half an eV or more on such a carrier, even on one structure.", "These further numbers aren't settled. A state at a charge of 0 isn't counted, since a carrier is bound less than in r²SCAN with its self-interaction taken out. If it is counted, then by HSE06's own states, at 0 and −1, (0/−1) lies 0.21 eV above the valence-band top.", "No starting structure put a second hole into the first one's distortion, so a state with two may lie lower than any here, which would deepen its level or add one."]}, "run_times": {"this_property": ["Our DFT code, r²SCAN single point, 2 runs (8 atoms): 6 s (36 k-points) and 9 s (144 k-points) on 4 vCPUs (AMD EPYC 9R45).", "Our DFT code, r²SCAN single point with band energies, 4 runs (8 atoms): from 10 s (100 k-points, bands at 3 k-points) to 29 s (100 k-points, bands at 78 k-points) on 4 vCPUs (Intel Xeon), summing to 65 s.", "Our DFT code, HSE06 single point with band energies (8 atoms, 147 k-points, bands at 4 k-points): 2.3 min on 16 vCPUs (AMD EPYC).", "Our DFT code, HSE06 single point (8 atoms, 147 k-points): 84 s on 16 vCPUs (Intel Xeon).", "Our DFT code, r²SCAN DFPT permittivity and Born charges with their ground state (8 atoms, 36 k-points): 3.2 min on 4 vCPUs (Intel Xeon 6975P-C).", "Our DFT code, r²SCAN DFPT Γ-point phonons with their ground state (8 atoms, 36 k-points): 26 min on 4 vCPUs (Intel Xeon Platinum 8375C).", "pydefect, finite-size charge corrections, 15 runs: 1 to 3 s each on 4 vCPUs, summing to 30 s.", "Our DFT code, HSE06 single point of the perfect supercell for the step to the valence-band top (48 atoms, 1 k-point): 62 s on 16 vCPUs (Intel Xeon).", "Our DFT code, HSE06 single point with band edges for the step to the valence-band top (8 atoms, 72 k-points): 22 s on 16 vCPUs (Intel Xeon).", "Its runs, timed or not, include those on the perfect crystal, and the semilocal search for the defect's structures."]}}